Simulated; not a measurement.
{"formula": "Rb2Rh(NO3)5·H2O", "space_group": "P-1", "property": "orbital make-up of the electronic states", "method": {"name": "r²SCAN, with Löwdin's projections of the states", "program": "our DFT code", "known_error": "In our tests on 61 crystals, our DFT code and VASP agreed within 0.05 eV on a centre and 1 point on a share nine times in ten, but another choice of orbitals often changes a share by 10 to 60% of itself, and typically moves a centre by 0.1 eV, or by 0.3 for an early metal's d and 0.7 for a metal's p."}, "notes": ["Our DFT code projects the states on free atoms' orbitals, made orthogonal by Löwdin's method, and our own script averages over energy, so counts and shares are approximate.", "A shell's centre is the mean energy of the middle 80% of its filled states, over all its element's atoms, and its marks are the means around their 10% and 90% points. Its count includes its share of the bonds, so a formally empty shell has one too.", "What a shell has below the lowest energy that is counted, as in the 2s bands of N, O and F, is left out, so its count can be short.", "Energies are from the valence-band top, and states are counted down to −12 eV, or −17 for Rb 4p. A shell may have gaps between its marks, so its centre is a mean and needn't be a level. Weight in a distant band can pull a mark far out, and the centre too.", "The shares of the highest filled and the lowest empty state are means over any states that are degenerate with them. Those within 0.3 eV can differ, since a flatter band nearby can outweigh that state.", "The rest of the states lies in shells that aren't named, such as most elements' outer s, or in no orbital, as between the atoms. Most metals' empty p shells aren't projected on, so their neighbours' counts and shares take in part of that weight.", "These states are calculated without spin–orbit coupling, which would split Rb 4p.", "The remaining notes are on the crystal's structure and ground state.", "In our tests on compounds of Rh, Ir, Pd, Pt or Au with oxygen or a halogen, the gap in r²SCAN was typically 30 to 50% narrower than HSE06's, which may itself be too wide."], "values": {"filled_shells": {"Rb 4p": {"electrons_per_atom": 6.0, "centre_eV": -8.7, "lower_mark_eV": -9.1, "upper_mark_eV": -7.9}, "Rh 4d": {"electrons_per_atom": 7.3, "centre_eV": -1.7, "lower_mark_eV": -6.4, "upper_mark_eV": 0.0}, "N 2p": {"electrons_per_atom": 1.8, "centre_eV": -8.13, "lower_mark_eV": -9.0, "upper_mark_eV": -7.4}, "H 1s": {"electrons_per_atom": 0.4, "centre_eV": -8.17, "lower_mark_eV": -9.9, "upper_mark_eV": -4.8}, "O 2p": {"electrons_per_atom": 4.5, "centre_eV": -3.78, "lower_mark_eV": -8.9, "upper_mark_eV": -1.0}}, "shares_within_0.3_eV_of_the_valence_band_top_percent": {"Rh 4d": 63, "O 2p": 35, "N 2p": 1, "the rest": 1}, "shares_within_0.3_eV_of_the_conduction_band_bottom_percent": {"Rh 4d": 55, "O 2p": 35, "N 2p": 3, "the rest": 7}, "shares_of_the_highest_filled_state_percent": {"Rh 4d": 61, "O 2p": 37, "N 2p": 1, "the rest": 1}, "shares_of_the_lowest_empty_state_percent": {"Rh 4d": 59, "O 2p": 32, "N 2p": 2, "the rest": 7}}, "structure": {"cell": {"a": 7.293, "b": 8.622, "c": 11.991, "alpha": 80.48, "beta": 72.89, "gamma": 74.61}, "sites": [["Rb", "2i", 0.0185, 0.1844, 0.3068], ["Rb", "2i", 0.4593, 0.2762, 0.9041], ["Rh", "1a", 0, 0, 0], ["Rh", "1h", 0.5, 0.5, 0.5], ["N", "2i", 0.0112, 0.1944, 0.7709], ["N", "2i", 0.125, 0.6598, 0.9431], ["N", "2i", 0.313, 0.4476, 0.3245], ["N", "2i", 0.3677, 0.8496, 0.4373], ["N", "2i", 0.4056, 0.9075, 0.8461], ["H", "2i", 0.1849, 0.4208, 0.5454], ["H", "2i", 0.2339, 0.3809, 0.6674], ["O", "2i", 0.0154, 0.2077, 0.0525], ["O", "2i", 0.0346, 0.7742, 0.3223], ["O", "2i", 0.0732, 0.91, 0.1531], ["O", "2i", 0.1173, 0.5586, 0.8843], ["O", "2i", 0.1281, 0.2543, 0.7957], ["O", "2i", 0.2069, 0.3782, 0.4072], ["O", "2i", 0.2316, 0.4641, 0.6004], ["O", "2i", 0.25, 0.9776, 0.4627], ["O", "2i", 0.2518, 0.6428, 0.9948], ["O", "2i", 0.2952, 0.9757, 0.9423], ["O", "2i", 0.303, 0.461, 0.2235], ["O", "2i", 0.3302, 0.8748, 0.7775], ["O", "2i", 0.3628, 0.7323, 0.5233], ["O", "2i", 0.4165, 0.1174, 0.1649], ["O", "2i", 0.4425, 0.5132, 0.343], ["O", "2i", 0.4849, 0.8256, 0.3418]], "relaxed_in": "r²SCAN", "starting_structure": "a calculated one from the Materials Cloud three-dimensional crystals database, as copied in the data set Massive Atomic Diversity"}, "ground_state": {"method": "r²SCAN", "program": "our DFT code", "energy_above_hull_meV_per_atom": 0, "magnetic_order": "none"}, "notes_on_the_results": {"notes": ["The highest energy at which Rb 4p holds most of the states is −8.62 eV, with no empty range between that and the next filled states."]}, "run_times": {"this_property": ["Our DFT code, r²SCAN single point with density of states (52 atoms, 36 k-points, 280-point k-mesh for the density of states): 2.8 min on 16 vCPUs (AMD EPYC)."]}}